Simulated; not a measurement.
{"series": "Ta(N(CH3)2)3* → Ta(N(CH3)2)2* + N(CH3)2*, on the clean faces of conductors", "what_changes": "the face", "about": "These values are gathered from the members' own records, and the series may have further members that aren't given here. A pair of members is compared in the methods that have both. The methods disagree on it if two put it in opposite orders, each by more than any stated margin, and it's otherwise too close to tell if one is within that margin. Signs are counted likewise. A percentage is null where the mean size is within the margin. Agreement between methods doesn't show that they're right.", "quantities": [{"quantity": "the reaction's energy, in eV", "methods_and_checks": ["Plane-wave PAW DFT. rev-vdW-DF2 made the structures and vibrations, from starts that learned potentials proposed, and r²SCAN+rVV10, optB88-vdW and RPBE are single points on those structures. optB88-vdW is close kin to rev-vdW-DF2, so their agreement shows little, and RPBE has no dispersion, so it binds large fragments too weakly. A star marks what is adsorbed. Each fragment is alone in its cell on a clean face, where a film that grows is crowded and rough. Energies are electronic, with no zero-point energy unless they say so. Against 9 binding energies of H, O and small molecules on Ru, Rh and Ir, derived from measurements, the mean absolute error was 0.33 eV (29% of the mean size) in rev-vdW-DF2, 0.49 (43%) in r²SCAN+rVV10, 0.33 (29%) in optB88-vdW and 0.29 (25%) in RPBE. In rev-vdW-DF2, all of them were too strong. RPBE's error is mostly that of NH₃ and two alkanes, which it binds too weakly or not at all. In rev-vdW-DF2, 7 differences between them of over 0.2 eV (0.61 on average) were 25% off, and 100% had the right sign. So rev-vdW-DF2 missed our pass mark (0.2 eV and 25%, with differences under 50% off and 85% right in sign). Trends between faces are barely tested. No measured case had a halogen, a precursor or a large ligand, or was on Mo or a compound. In all 26 whole reactions that were checked against tabulated enthalpies (of metal halides, carbonyls and RuO₄), all four methods put the way from the gaseous precursor to the film too far uphill, by a mean 1.6 to 1.9 eV a molecule (47% to 57% of the mean size). Their spread doesn't show this error, and how it's shared among the steps is unknown."], "members": [{"member": "Al₃Ta(110)", "rev-vdW-DF2": -0.16, "r²SCAN+rVV10": -0.06, "optB88-vdW": -0.14, "RPBE": -0.28}, {"member": "TaSi₂(10-12)", "rev-vdW-DF2": -0.36, "r²SCAN+rVV10": -0.39, "optB88-vdW": -0.32, "RPBE": -0.43}, {"member": "ε-TaN(10-11)", "rev-vdW-DF2": -0.48, "r²SCAN+rVV10": -0.54, "optB88-vdW": -0.43, "RPBE": -0.69}], "agreement": {"margin": 0.05, "all methods but RPBE": {"on_each_member's_sign": {"agree": 3, "disagree": 0}, "on_each_pair's_order": {"agree": 3, "disagree": 0}}, "all methods": {"on_each_member's_sign": {"agree": 3, "disagree": 0}, "on_each_pair's_order": {"agree": 3, "disagree": 0}}, "r²SCAN+rVV10 against rev-vdW-DF2": {"on_each_member's_sign": {"agree": 3, "disagree": 0}, "on_each_pair's_order": {"agree": 3, "disagree": 0}, "mean_difference": 0.00333, "mean_absolute_difference_as_percent_of_the_mean_size": 19.0, "mean_absolute_difference_in_changes_between_members_as_percent_of_their_mean_size": 50.0}, "optB88-vdW against rev-vdW-DF2": {"on_each_member's_sign": {"agree": 3, "disagree": 0}, "on_each_pair's_order": {"agree": 3, "disagree": 0}, "mean_difference": 0.0367, "mean_absolute_difference_as_percent_of_the_mean_size": 11.0, "mean_absolute_difference_in_changes_between_members_as_percent_of_their_mean_size": 9.4}, "RPBE against rev-vdW-DF2": {"on_each_member's_sign": {"agree": 3, "disagree": 0}, "on_each_pair's_order": {"agree": 3, "disagree": 0}, "mean_difference": -0.133, "mean_absolute_difference_as_percent_of_the_mean_size": 40.0, "mean_absolute_difference_in_changes_between_members_as_percent_of_their_mean_size": 43.7}}}, {"quantity": "the barrier, as the rise from the reactants to the highest of them, the top and the products, in eV", "methods_and_checks": ["Plane-wave PAW DFT. rev-vdW-DF2 made the structures and vibrations, from starts that learned potentials proposed, and r²SCAN+rVV10, optB88-vdW and RPBE are single points on those structures. optB88-vdW is close kin to rev-vdW-DF2, so their agreement shows little, and RPBE has no dispersion, so it binds large fragments too weakly. A star marks what is adsorbed. Each fragment is alone in its cell on a clean face, where a film that grows is crowded and rough. Energies are electronic, with no zero-point energy unless they say so. Against 15 barriers of small molecules on Ru, Rh, Ir and NiAl, derived from measurements (three are those of functionals that match molecular beams, one of them RPBE), the mean absolute error was 0.41 eV (46% of the mean size) in rev-vdW-DF2, 0.50 (55%) in r²SCAN+rVV10, 0.35 (39%) in optB88-vdW and 0.16 (18%) in RPBE. On average rev-vdW-DF2 put the 7 from the gas 0.56 eV (77%) too low, the 5 splittings on the surface 0.29 eV (31%) too low and the 3 recombinations 0.28 eV (22%) too high. In rev-vdW-DF2, 29 differences between them of over 0.2 eV (0.87 on average) were 58% off, and 86% had the right sign. So rev-vdW-DF2 missed our pass mark (0.2 eV and 25%, with differences under 50% off and 85% right in sign). RPBE met it. Trends between faces are barely tested. No measured case had a halogen, a precursor or a large ligand, or was on Mo or a silicide. In all 26 whole reactions that were checked against tabulated enthalpies (of metal halides, carbonyls and RuO₄), all four methods put the way from the gaseous precursor to the film too far uphill, by a mean 1.6 to 1.9 eV a molecule (47% to 57% of the mean size). Their spread doesn't show this error, and how it's shared among the steps is unknown."], "members": [{"member": "Al₃Ta(110)", "rev-vdW-DF2": 1.01, "r²SCAN+rVV10": 1.11, "optB88-vdW": 1.01, "RPBE": 0.98}, {"member": "TaSi₂(10-12)", "rev-vdW-DF2": 0.45, "r²SCAN+rVV10": 0.57, "optB88-vdW": 0.45, "RPBE": 0.37}, {"member": "ε-TaN(10-11)", "rev-vdW-DF2": 0.56, "r²SCAN+rVV10": 0.64, "optB88-vdW": 0.58, "RPBE": 0.5}], "agreement": {"margin": 0.05, "all methods but RPBE": {"on_each_member's_sign": {"agree": 3, "disagree": 0}, "on_each_pair's_order": {"agree": 3, "disagree": 0}}, "all methods": {"on_each_member's_sign": {"agree": 3, "disagree": 0}, "on_each_pair's_order": {"agree": 3, "disagree": 0}}, "r²SCAN+rVV10 against rev-vdW-DF2": {"on_each_member's_sign": {"agree": 3, "disagree": 0}, "on_each_pair's_order": {"agree": 3, "disagree": 0}, "mean_difference": 0.1, "mean_absolute_difference_as_percent_of_the_mean_size": 14.9, "mean_absolute_difference_in_changes_between_members_as_percent_of_their_mean_size": 7.1}, "optB88-vdW against rev-vdW-DF2": {"on_each_member's_sign": {"agree": 3, "disagree": 0}, "on_each_pair's_order": {"agree": 3, "disagree": 0}, "mean_difference": 0.00667, "mean_absolute_difference_as_percent_of_the_mean_size": 1.0, "mean_absolute_difference_in_changes_between_members_as_percent_of_their_mean_size": 3.6}, "RPBE against rev-vdW-DF2": {"on_each_member's_sign": {"agree": 3, "disagree": 0}, "on_each_pair's_order": {"agree": 3, "disagree": 0}, "mean_difference": -0.0567, "mean_absolute_difference_as_percent_of_the_mean_size": 8.4, "mean_absolute_difference_in_changes_between_members_as_percent_of_their_mean_size": 8.9}}}]}